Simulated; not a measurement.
{"material": "amorphous SiO₂/largely crystalline HfO₂ with an oxide layer of Ge, at 3.6×10¹⁴ cations/cm²", "family": "thinner and thicker dipole layers between amorphous silica and largely crystalline hafnia", "design": {"dopant": "Ge", "codopant": null, "share": 50, "cations": 4}, "added_cations_1e14_per_cm2": {"Ge": 3.63}, "method": "Learned potentials made this structure. NEP89 quenched the two films, and PET-MAD relaxed them, and then, with every mass set to 25 u, melted the middle of the stack at 5000 K, held it at 3200 K for 4.5 ps, cooled it to 1400 K in 9 ps and then to 100 K, and relaxed it. r²SCAN at 500 eV (PAW, Γ point, dipole correction) then relaxed it for up to 12 steps, towards 0.12 eV/Å. Atoms tagged 0 stayed where the potentials put them, and those tagged 2 moved as one body. The undoped stacks' and crystalline oxides' values were calculated beforehand in the DFT code, with the same PAW files. A threshold shift is the vacuum step of a blank, which is the same stack with a layer of HfO₂, less this stack's. The blank's layer has as many cations as this one. What HSE06 adds to the blank is taken from a blank with eight. No cell was tested for whether bonds still join the silica to the hafnia.", "check_against_measurements": "At this dose the method failed its check. With La, Al and Y, mean shifts from the blank were 0.165 V off, where predicting no shift gives 0.166, though the three came out in the measured order. From the stack with no layer, which wasn't the check's zero, they were 0.05 V off. The measured values were interpolated or scaled from other doses, and the other elements and quantities are unchecked at this one. No measured shift was compared for Ge.", "limits": "There is no silicon channel, gate metal or fixed charge, and the layer was put at the interface by hand. The potentials have no explicit long-range electrostatics. PET-MAD's energies favour large dipoles more than r²SCAN's do, so it probably exaggerates differences between layers. The slab's free faces can set its gap. The melt's height is fixed by an assumed volume for each oxide, which the added thickness mostly repeats.", "note": "This is one small glass. Its step scatters from glass to glass by 0.6 to 1.2 V, depending on the layer, so only the mean of many is a prediction. A state's shares are as the DFT code divides it among the atoms, and another division would give other shares.", "zero_of_the_shifts": "The blank only adds HfO₂ to HfO₂, which should shift nothing, yet its vacuum step lies 0.21 ± 0.05 V from that of the stack with no layer, for an unknown cause. So the zero of these shifts is unsure by about that much, and those from the blank were mostly more negative than the measured ones.", "threshold_shift_of_all_cells_V": {"mean": 0.013, "standard_error": 0.075, "cells": 125, "mean_from_the_stack_with_no_layer": 0.232}, "r2SCAN": {"vacuum_step_hafnia_less_silica_eV": -3.186, "slab_gap_eV": 2.511, "highest_filled_state_shares": {"O": 0.96, "Si": 0.02, "Hf": 0.01, "Ge": 0.01}, "lowest_empty_state_shares": {"O": 0.51, "Si": 0.0, "Hf": 0.19, "Ge": 0.29}, "threshold_shift_V": 1.318, "largest_force_left_eV_per_angstrom": 0.051, "dopants": {"Ge": {"effective_coordination_number": 4.34, "oxygen_bond_angstrom": 1.793, "share_of_its_oxygens_on_Si": 0.24, "share_of_its_oxygens_on_Hf": 0.71}}, "Si_O_Si_bridges": 40, "oxygens_on_one_Si": 16, "O_O_bonds": 0}, "structure_from_the_learned_potentials": {"cell_angstrom": [10.5, 10.5, 28.0], "elements": "O O O O Si O O Si Si Si O O Si O O O O Si Si O O O O O Si Si O Si O O O O O Si Si Si O Si Si Si Si O O O O O O Si O O O O O O O O O O Si Si Si O O Si O O Si O O O Si O O O Hf O O Hf O O O Hf O O Hf O Hf Hf O O O O Hf Hf Hf O O O Hf Hf O O O O O O O Hf Hf Hf Hf O O Hf Hf O O O O Hf O O Hf Hf O Hf O Hf O O O Hf O O O O O O Hf O O O O O O Ge O O Ge O O Ge O Ge O O", "tags": "010010111110011101101110100110101000000001110010011010100001000001101110212112121222212221121112211222222211111112221111121121121212121222221211111111111111", "positions_angstrom": [[6.782, 2.084, 7.603], [10.01, 6.682, 10.365], [2.41, 1.189, 8.4], [6.141, 0.869, 5.363], [2.476, 5.756, 13.953], [6.708, 7.78, 6.631], [3.207, 5.148, 15.332], [10.318, 1.057, 11.631], [10.161, 5.104, 9.928], [8.297, 9.502, 12.289], [2.647, 2.911, 12.49], [4.824, 8.987, 5.484], [7.979, 6.825, 7.049], [5.163, 2.441, 12.006], [4.561, 6.098, 10.077], [0.869, 4.371, 10.789], [10.348, 5.186, 8.285], [2.387, 0.393, 9.841], [8.667, 7.548, 9.984], [9.706, 1.882, 8.005], [1.25, 0.68, 10.952], [4.2, 6.966, 16.922], [7.353, 6.777, 10.537], [5.014, 4.557, 7.8], [4.792, 2.088, 10.485], [10.426, 5.354, 6.669], [1.465, 5.712, 6.218], [1.201, 3.65, 12.251], [2.207, 9.343, 9.393], [2.702, 5.34, 8.495], [8.724, 4.421, 10.421], [10.083, 3.88, 6.113], [0.067, 2.476, 12.408], [9.359, 0.531, 8.84], [7.016, 2.098, 5.99], [4.957, 0.007, 6.091], [5.346, 5.989, 5.541], [6.513, 0.741, 8.46], [1.21, 9.049, 8.123], [5.143, 7.518, 6.151], [9.977, 2.309, 6.459], [8.713, 8.947, 10.776], [9.864, 7.928, 15.065], [1.257, 4.816, 13.412], [9.336, 6.486, 6.174], [7.905, 10.429, 8.478], [3.762, 0.831, 10.515], [2.366, 6.455, 7.368], [0.948, 1.643, 6.124], [5.018, 8.198, 11.938], [6.098, 1.394, 9.854], [7.331, 5.355, 7.239], [1.867, 7.202, 14.464], [8.602, 1.874, 5.65], [4.138, 3.423, 9.83], [1.222, 7.476, 7.913], [6.362, 3.542, 5.59], [3.753, 7.246, 7.014], [2.174, 0.802, 6.804], [5.307, 7.491, 15.768], [5.979, 4.816, 6.52], [10.334, 9.829, 8.399], [5.356, 10.391, 7.689], [4.13, 4.898, 9.116], [1.809, 9.721, 6.776], [8.119, 6.748, 16.909], [4.003, 2.23, 13.123], [3.577, 0.885, 5.984], [9.342, 1.118, 10.34], [2.36, 9.362, 18.835], [0.856, 7.834, 15.529], [8.545, 7.534, 8.369], [7.673, 5.482, 20.81], [6.01, 0.15, 15.034], [2.421, 6.602, 21.107], [0.981, 4.264, 17.09], [4.016, 1.576, 17.135], [9.423, 1.35, 21.108], [9.322, 5.127, 15.357], [7.671, 8.009, 20.618], [9.293, 3.913, 18.408], [4.171, 4.018, 22.207], [4.163, 2.761, 20.624], [5.921, 7.974, 22.57], [2.421, 1.353, 21.108], [7.984, 8.283, 13.326], [5.923, 6.6, 21.102], [4.17, 9.267, 22.205], [2.424, 5.168, 22.637], [0.887, 6.766, 16.876], [3.846, 0.641, 13.381], [0.668, 8.008, 20.621], [7.627, 2.72, 18.348], [5.293, 9.746, 13.285], [5.766, 0.182, 16.874], [5.924, 5.166, 22.631], [0.669, 2.759, 20.626], [2.438, 6.77, 18.924], [2.438, 0.17, 17.337], [5.922, 1.351, 21.107], [9.422, 2.723, 22.579], [2.419, 7.975, 22.576], [5.921, 10.415, 22.634], [2.422, 10.417, 22.635], [4.171, 0.236, 20.815], [7.671, 2.758, 20.623], [9.472, 9.268, 18.129], [5.337, 4.279, 15.664], [7.533, 7.953, 18.372], [0.781, 8.081, 18.526], [4.386, 8.281, 18.556], [1.284, 9.142, 16.441], [5.928, 6.898, 18.998], [0.671, 9.264, 22.206], [7.672, 9.263, 22.204], [9.422, 10.413, 22.635], [7.863, 0.956, 17.186], [6.353, 8.454, 16.612], [6.872, 3.54, 16.753], [8.307, 6.713, 14.574], [9.578, 6.867, 18.975], [7.672, 0.234, 20.817], [0.73, 2.902, 18.52], [9.666, 5.474, 17.157], [9.421, 7.972, 22.573], [2.706, 5.369, 17.373], [2.573, 3.904, 18.884], [7.673, 4.017, 22.203], [5.761, 2.002, 18.907], [9.421, 5.166, 22.633], [6.124, 6.142, 15.205], [0.672, 4.015, 22.21], [2.354, 1.511, 18.96], [5.92, 2.726, 22.575], [6.048, 5.209, 12.175], [0.672, 0.232, 20.816], [0.674, 5.481, 20.817], [2.42, 2.725, 22.58], [9.424, 6.6, 21.104], [4.163, 8.011, 20.621], [9.458, 1.536, 19.029], [4.171, 5.484, 20.816], [6.033, 9.526, 18.738], [0.488, 1.206, 17.083], [4.617, 2.993, 14.434], [9.483, 0.419, 17.643], [4.689, 8.269, 14.558], [4.048, 9.583, 16.966], [4.026, 2.741, 18.599], [4.446, 4.199, 17.484], [3.538, 5.925, 12.777], [7.696, 5.375, 11.537], [8.581, 5.575, 12.992], [4.873, 6.503, 11.756], [9.622, 10.465, 12.627], [6.923, 10.341, 12.304]]}, "structure_after_r2SCAN": {"cell_angstrom": [10.5, 10.5, 28.0], "elements": "O O O O Si O O Si Si Si O O Si O O O O Si Si O O O O O Si Si O Si O O O O O Si Si Si O Si Si Si Si O O O O O O Si O O O O O O O O O O Si Si Si O O Si O O Si O O O Si O O O Hf O O Hf O O O Hf O O Hf O Hf Hf O O O O Hf Hf Hf O O O Hf Hf O O O O O O O Hf Hf Hf Hf O O Hf Hf O O O O Hf O O Hf Hf O Hf O Hf O O O Hf O O O O O O Hf O O O O O O Ge O O Ge O O Ge O Ge O O", "tags": "010010111110011101101110100110101000000001110010011010100001000001101110212112121222212221121112211222222211111112221111121121121212121222221211111111111111", "positions_angstrom": [[6.782, 2.084, 7.603], [10.028, 6.626, 10.372], [2.41, 1.189, 8.4], [6.141, 0.869, 5.363], [2.597, 5.685, 13.858], [6.708, 7.78, 6.631], [3.327, 5.062, 15.231], [10.329, 1.046, 11.625], [10.203, 5.059, 9.911], [8.335, 9.494, 12.261], [2.65, 2.82, 12.52], [4.824, 8.987, 5.484], [7.979, 6.825, 7.049], [5.169, 2.392, 12.003], [4.621, 6.108, 10.026], [0.913, 4.319, 10.772], [10.348, 5.186, 8.285], [2.39, 0.39, 9.831], [8.703, 7.509, 9.972], [9.706, 1.882, 8.005], [1.26, 0.686, 10.949], [4.328, 6.859, 16.822], [7.391, 6.728, 10.521], [5.014, 4.557, 7.8], [4.79, 2.084, 10.472], [10.426, 5.354, 6.669], [1.465, 5.712, 6.218], [1.232, 3.601, 12.234], [2.203, 9.34, 9.397], [2.702, 5.34, 8.495], [8.777, 4.338, 10.38], [10.083, 3.88, 6.113], [0.07, 2.461, 12.417], [9.359, 0.531, 8.84], [7.016, 2.098, 5.99], [4.957, 0.007, 6.091], [5.346, 5.989, 5.541], [6.513, 0.741, 8.46], [1.21, 9.049, 8.123], [5.143, 7.518, 6.151], [9.977, 2.309, 6.459], [8.775, 8.892, 10.788], [10.028, 7.822, 14.897], [1.328, 4.788, 13.372], [9.336, 6.486, 6.174], [7.905, 10.429, 8.478], [3.766, 0.821, 10.513], [2.366, 6.455, 7.368], [0.948, 1.643, 6.124], [5.124, 8.128, 11.887], [6.101, 1.405, 9.85], [7.331, 5.355, 7.239], [2.054, 7.156, 14.354], [8.602, 1.874, 5.65], [4.132, 3.436, 9.862], [1.222, 7.476, 7.913], [6.362, 3.542, 5.59], [3.753, 7.246, 7.014], [2.174, 0.802, 6.804], [5.421, 7.389, 15.66], [5.979, 4.816, 6.52], [10.334, 9.829, 8.399], [5.356, 10.391, 7.689], [4.13, 4.898, 9.116], [1.809, 9.721, 6.776], [8.292, 6.712, 16.773], [4.016, 2.124, 13.102], [3.577, 0.885, 5.984], [9.34, 1.102, 10.35], [2.493, 9.235, 18.723], [1.007, 7.746, 15.398], [8.545, 7.534, 8.369], [7.822, 5.35, 20.68], [6.122, 0.058, 14.931], [2.57, 6.469, 20.976], [1.108, 4.175, 16.989], [4.146, 1.47, 17.012], [9.572, 1.217, 20.978], [9.37, 5.007, 15.245], [7.82, 7.876, 20.488], [9.426, 3.777, 18.258], [4.32, 3.885, 22.076], [4.312, 2.629, 20.493], [6.07, 7.842, 22.439], [2.57, 1.22, 20.978], [7.976, 8.317, 13.347], [6.072, 6.468, 20.971], [4.319, 9.134, 22.074], [2.573, 5.035, 22.506], [1.017, 6.661, 16.727], [3.878, 0.533, 13.359], [0.817, 7.875, 20.49], [7.774, 2.587, 18.199], [5.369, 9.675, 13.19], [5.901, 0.093, 16.757], [6.073, 5.033, 22.5], [0.818, 2.626, 20.495], [2.552, 6.626, 18.807], [2.579, 0.047, 17.219], [6.071, 1.218, 20.976], [9.571, 2.59, 22.448], [2.568, 7.842, 22.446], [6.07, 10.282, 22.503], [2.571, 10.284, 22.504], [4.32, 0.103, 20.684], [7.82, 2.626, 20.492], [9.626, 9.164, 18.016], [5.474, 4.166, 15.54], [7.681, 7.859, 18.256], [0.924, 7.953, 18.393], [4.55, 8.176, 18.432], [1.418, 9.035, 16.337], [6.09, 6.772, 18.875], [0.82, 9.131, 22.075], [7.821, 9.13, 22.073], [9.571, 10.28, 22.504], [8.011, 0.829, 17.053], [6.458, 8.347, 16.528], [6.992, 3.393, 16.62], [8.407, 6.681, 14.476], [9.73, 6.739, 18.859], [7.821, 0.101, 20.686], [0.865, 2.776, 18.382], [9.798, 5.355, 17.009], [9.57, 7.839, 22.442], [2.845, 5.254, 17.251], [2.718, 3.755, 18.733], [7.822, 3.884, 22.073], [5.908, 1.883, 18.776], [9.569, 5.033, 22.502], [6.246, 6.049, 15.112], [0.821, 3.882, 22.079], [2.487, 1.372, 18.843], [6.069, 2.593, 22.444], [6.128, 5.118, 12.125], [0.821, 0.099, 20.685], [0.822, 5.348, 20.686], [2.569, 2.593, 22.45], [9.572, 6.467, 20.973], [4.312, 7.878, 20.49], [9.6, 1.397, 18.901], [4.319, 5.352, 20.685], [6.187, 9.416, 18.648], [0.633, 1.105, 16.958], [4.65, 2.853, 14.431], [9.636, 0.306, 17.49], [4.788, 8.191, 14.483], [4.198, 9.484, 16.879], [4.176, 2.626, 18.452], [4.607, 4.106, 17.376], [3.644, 5.816, 12.677], [7.758, 5.299, 11.466], [8.672, 5.593, 12.89], [4.982, 6.435, 11.694], [9.647, 10.453, 12.633], [6.964, 10.334, 12.209]]}, "run_times": ["melt and quench of 2 cells with the learned potential PET-MAD, 64 runs (156 atoms): 2,518 to 5,607 s each on 4 vCPUs (AMD EPYC, Intel Xeon).", "r²SCAN relaxation, 128 runs (156 atoms): 89 to 1,239 s each on 16 vCPUs (AMD EPYC, Intel Xeon).", "HSE06 single point, 3 runs (156 atoms): 444 to 1,556 s each on 16 vCPUs (AMD EPYC, Intel Xeon)."]}